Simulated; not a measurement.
{"formula": "PdTiO4", "space_group": "I4_1md", "property": "point defect", "of": {"defect": "F on O's site", "site": ["O", "8b", 0, 0.305, 0.5038]}, "method": {"name": "HSE06 supercell at one k-point, with the atoms held where r²SCAN left them after a search in PBEsol, and corrected for its size", "program": "VASP 6.6.1, with our DFT code for the band gap and the permittivities, and pydefect 0.10.1 for the correction"}, "notes": ["Charges from +1 to −1 were calculated, in a supercell of 96 atoms whose images lie 11.0 Å apart. There, at one mean-value k-point, away from Γ, VASP relaxed eleven defect structures with PBEsol, and then, with r²SCAN, the best at each charge that the defect held. A relaxation stops, often at its first step in the second functional, once it is predicted to gain under 4 meV more in the first or 8 meV in the second, and that gain is counted. One that runs out of steps may have up to 50 meV left. The size correction (after Kumagai and Oba) uses a static permittivity of 30 to 51 by axis. Of two sites it is on the one that is lowest at a charge of +1, by 0.26 eV in PBEsol. Its other charges were started only there, and on another site its levels may differ.", "Only the nearest neighbours are listed, so longer bonds may be left out."], "caution": "Some of these results are doubtful; see the notes after them.", "structure": {"cell": {"a": 6.477, "c": 6.044}, "sites": [["Pd", "4a", 0, 0, 0], ["Ti", "4a", 0, 0, 0.4919], ["O", "8b", 0, 0.305, 0.5038], ["O", "8b", 0, 0.306, 0.99]], "relaxed_in": "r²SCAN", "starting_structure": "a calculated one from the Alexandria database"}, "values": {"host_band_gap_eV": 2.16, "stable_charges": [1, 0], "further_charges_may_be_stable": true, "transition_levels": [{"charges": "+1/0", "above_valence_band_eV": 1.55, "below_conduction_band_eV": 0.61}]}, "ground_state": {"method": "r²SCAN", "program": "our DFT code", "energy_above_hull_meV_per_atom": 27, "magnetic_order": "none"}, "notes_on_the_results": {"notes": ["VASP then ran HSE06 on two of the defect's structures and on the perfect cell, with the atoms held. Those are the states that were stable in r²SCAN or might become so, and the hybrid hasn't tested any other charge. The valence-band top is the perfect cell's highest level, moved by r²SCAN's step from its k-point to the true top, and the gap of 2.2 eV is HSE06's by our DFT code.", "As the Fermi level rises through the gap, the defect's charge goes from +1 to 0. (+1/0) lies 1.55 eV above the valence-band top and 0.61 eV below the conduction-band bottom. No negative state was found to be stable in the gap (but no starting structure put a second electron into the first one's distortion).", "Counting from the valence-band top, the study from r²SCAN's energies, in the same gap, has (+1/0) at 1.77 eV. That study's energy at a charge of 0 isn't plain r²SCAN's, whose self-interaction tends to spread a carrier. The trapped electron's energy is taken from its orbital, as calculated in the same structure without that carrier. Not all of that study's levels are settled.", "At a charge of +1, it has 1 Pd at 2.04 Å and 2 Ti at 2.12 Å, where O had 2 Ti at 1.91 to 1.98 Å and 1 Pd at 1.99 Å. At a charge of 0, with one unpaired electron and 62% of the atoms' spin on one Pd, it has 2 Ti at 2.05 Å and 1 Pd at 2.18 Å, where O had 2 Ti at 1.91 to 1.98 Å and 1 Pd at 1.99 Å.", "At a charge of 0, HSE06 leaves a force of 0.8 eV/Å, net of any in the perfect cell, on an atom, so that state might gain up to some tenths of an eV by relaxing. With self-interaction taken out, the study in r²SCAN traps an electron 0.39 eV from the conduction-band bottom, at a charge of 0. Methods can differ by half an eV or more on such a carrier, even on one structure.", "At a charge of −1 the extra electrons spread widely from each of the search's usual starting structures that settled in PBEsol, whose conduction band lies too low. So four distorted starting structures were relaxed again at a k-point where that band lies 0.32 eV higher. None gave a settled structure with those electrons localised in the gap. A DX centre isn't ruled out.", "The remaining notes are on the crystal's structure and ground state.", "In our tests on compounds of Rh, Ir, Pd, Pt or Au with oxygen or a halogen, so narrow a gap in r²SCAN was typically 45 to 65% narrower than HSE06's, which may itself be too wide."], "on_the_method": {"known_error": "Twenty donors' levels were 0.13 eV from measured ones on average, but the eight deeper than 0.1 eV were 0.3 off and the worst 1.2."}}, "run_times": {"this_property": ["Our DFT code, r²SCAN single point (12 atoms, 72 k-points): 9 s on 4 vCPUs (Intel Xeon).", "Our DFT code, HSE06 single point with band energies (12 atoms, 5×5×5 k-mesh, bands at 5 k-points): 54 s on 16 vCPUs (Intel Xeon).", "Our DFT code, r²SCAN single point with band energies (12 atoms, 192 k-points, bands at 4 k-points): 11 s on 4 vCPUs (Intel Xeon).", "Our DFT code, r²SCAN DFPT Γ-point phonons, permittivity and Born charges with their ground state (12 atoms, 192 k-points, further k-points of its own for the field's response): 56 s on 16 vCPUs (Intel Xeon).", "pydefect, finite-size charge corrections, 14 runs: 2 to 3 s each on 4 vCPUs, summing to 30 s.", "Its runs, timed or not, include those on the perfect crystal, and the semilocal search for the defect's structures."]}}